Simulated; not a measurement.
{"formula": "NaSi2BO6", "space_group": "C2/c", "property": "relaxed structure and formation energy", "method": {"name": "r²SCAN", "program": "dft", "known_error": "On oxides and halides in our tests, it missed measured formation enthalpies by 0.07 eV per atom and volumes by 1% on average. Its competing phases and elements may have used any of our builds. Put on one zero, their energies agreed within 0.13 meV per atom in nine of ten, but about one magnetic run in fifty ended in another state."}, "notes": ["A learned potential took the relaxation's first steps, and DFT finished it. No distortion of lower symmetry was looked for, except any that an order of spins or orbitals brings, so the crystal may be unstable against one.", "The hull is built from a list of measured and predicted phases of these elements, in the same method. Most of those were relaxed by a learned potential and then loosely by DFT, which in a few left the potential's cell as it was.", "A label such as O1 counts that element's sites, in the structure's order.", "The formation energy is relative to bcc Na, diamond Si, α-rhombohedral B and O₂ molecules.", "Our list of phases has no other structure of this formula, so none was compared.", "The gap in r²SCAN is typically 20 to 30% too narrow, by our tests."], "values": {"formation_energy_eV_per_atom": -2.796, "energy_above_hull_meV_per_atom": 19, "cohesive_energy_eV_per_atom": 6.16, "band_gap_eV": 5.91, "gap_is_direct": false, "least_direct_gap_eV": 6.27, "density_g_per_cm3": 2.77, "volume_Å3_per_atom": 11.14, "magnetic_order": "none", "dimensions_of_bonding": 3, "is_polar": false, "nearest_neighbours_Å": {"B–O": 1.47, "Si–O": 1.61, "Na–O": 2.22}, "neighbours": {"Na": "6 O (2 at 2.22, 2 at 2.38 and 2 at 2.61 Å)", "Si": "4 O (1 at 1.61, 2 at 1.62 and 1 at 1.63 Å) [SiO₄ tetrahedron, angles 103 to 115°]", "B": "4 O (2 at 1.47 and 2 at 1.48 Å)", "O1": "1 B at 1.47 Å, 1 Si at 1.61 Å (B–O–Si 133°) and 1 Na at 2.38 Å", "O2": "1 B at 1.48 Å, 1 Si at 1.63 Å (B–O–Si 134°) and 2 Na at 2.22 and 2.61 Å", "O3": "2 Si at 1.62 Å (157° apart)"}, "shortest_distances_of_other_pairs_Å": {"Na–B": 2.79, "Si–Si": 3.18, "Na–Si": 3.34, "Na–Na": 3.66}, "lowest_mixture_of_other_formulas": [{"formula": "NaSi3BO8", "space_group": "P-1", "share_of_atoms": 0.65, "formation_energy_eV_per_atom": -2.863, "structure_is_from": "the Materials Project"}, {"formula": "NaSiBO4", "space_group": "P2_1/c", "share_of_atoms": 0.35, "formation_energy_eV_per_atom": -2.726}], "energy_above_that_mixture_meV_per_atom": 19}, "structure": {"cell": {"a": 9.687, "b": 9.811, "c": 5.401, "beta": 119.75}, "sites": [["Na", "4e", 0, 0.1261, 0.25], ["Si", "8f", 0.1952, 0.4148, 0.0894], ["B", "4e", 0, 0.8007, 0.25], ["O", "8f", 0.0873, 0.2791, 0.0127], ["O", "8f", 0.1142, 0.1107, 0.7202], ["O", "8f", 0.1577, 0.4919, 0.7969]], "relaxed_in": "r²SCAN", "before_relaxation": {"source": "a calculated one from the Alexandria database", "space_group": "C2/c", "cell": {"a": 9.792, "b": 9.983, "c": 5.452, "beta": 119.44}, "sites": [["Na", "4e", 0, 0.13, 0.25], ["Si", "8f", 0.1982, 0.4145, 0.0944], ["B", "4e", 0, 0.7962, 0.25], ["O", "8f", 0.0861, 0.2827, 0.0112], ["O", "8f", 0.1132, 0.1159, 0.7182], ["O", "8f", 0.1636, 0.4949, 0.8081]]}}, "notes_on_the_results": {"notes": ["Through its 6 O, Na shares edges with 2 Na and 3 B, and corners with 6 Si. Through its 4 O, Si shares corners with 3 Na, 2 Si (Si–O–Si 157°) and 2 B. Through its 4 O, B shares edges with 3 Na, and corners with 4 Si.", "No moments survive from a start with parallel spins.", "The band gap is indirect, from the zone-boundary point k = (0, 1, 0) to Γ. The least direct gap lies at Γ. Here k is in the reciprocal axes of the conventional cell."]}, "run_times": {"relaxation_and_ground_state": ["The learned potential PET-MAD, first guess at the structure, which DFT may not use (20 atoms): 7 s on 4 vCPUs (AMD EPYC).", "r²SCAN single point (20 atoms, 45 k-points, spin-polarised): 21 s on 4 vCPUs (Intel Xeon).", "r²SCAN single point (20 atoms, 168 k-points): 11 s on 16 vCPUs (Intel Xeon).", "r²SCAN relaxation (20 atoms, 45 k-points, 6 steps): 10 s on 16 vCPUs (Intel Xeon).", "r²SCAN single point with band energies (20 atoms, 45 k-points, bands at 108 k-points): 14 s on 16 vCPUs (Intel Xeon).", "r²SCAN single point with band energies (20 atoms, 45 k-points, bands at 20 k-points): 18 s on 4 vCPUs (Intel Xeon).", "Together these used 12 vCPU-minutes."]}}